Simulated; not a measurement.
{"material": "amorphous SiO₂/largely crystalline HfO₂ with an oxide layer of 75% Ti and 25% Dy", "family": "dipole layers between amorphous silica and largely crystalline hafnia", "design": {"dopant": "Dy", "codopant": "Ti", "share": 75}, "added_cations_1e14_per_cm2": {"Dy": 1.81, "Ti": 5.44}, "method": "Learned potentials made this structure. NEP89 quenched the two films, and PET-MAD relaxed them, and then, with every mass set to 25 u, melted the middle of the stack at 5000 K, held it at 3200 K for 4.5 ps, cooled it to 1400 K in 9 ps and then to 100 K, and relaxed it. r²SCAN in our DFT code at 500 eV (PAW, Γ point, dipole correction) then relaxed it for up to 12 steps, towards 0.12 eV/Å. Atoms tagged 0 stayed where the potentials put them, and those tagged 2 moved as one body. The undoped stacks' and crystalline oxides' values were calculated beforehand in our DFT code, with the same PAW files. A threshold shift is the vacuum step of a blank, which is the same stack with a layer of HfO₂, less this stack's. The learned potential is poor for open 4f shells, so it melted Y in place of Dy, and only the DFT relaxation tells the two apart. There Dy is trivalent, with its 4f electrons held in the core, so their levels are left out of the gap.", "check_against_measurements": "This method missed its check: for six elements, differences between mean shifts were 0.32 V off, where 0.25 was allowed and predicting no change gives 0.44. That supports a large change's direction, and not its size. The other quantities are unchecked. Measured with Dy alone, in other stacks: about −0.25 V from a 1 nm cap, of which an unknown share reached the interface (Van Elshocht et al., Journal of Vacuum Science and Technology B 27, 209, 2009). Measured with Ti alone, in other stacks: about +0.25 V for 1 nm of its oxide (Maeng et al., Applied Physics Letters 96, 082905, 2010).", "limits": "There is no silicon channel, gate metal or fixed charge, and the layer was put at the interface by hand. The potentials have no explicit long-range electrostatics. PET-MAD's energies favour large dipoles more than r²SCAN's do, so it probably exaggerates differences between layers. The slab's free faces can set its gap. The melt's height is fixed by an assumed volume for each oxide, which the added thickness mostly repeats.", "note": "This is one small glass. Its step scatters from glass to glass by 0.6 to 1.2 V, depending on the layer, so only the mean of many is a prediction. A state's shares are as our DFT code divides it among the atoms, and another division would give other shares.", "caution": "Some of these results are doubtful; see the notes after them.", "zero_of_the_shifts": "The blank only adds HfO₂ to HfO₂, which should shift nothing, yet its vacuum step lies 0.26 ± 0.05 V from that of the stack with no layer, for an unknown cause. So the zero of these shifts is unsure by about that much, and those from the blank were mostly more negative than the measured ones. This layer's mean shift is negative from the blank and positive from the stack with no layer, so the calculation doesn't show which way it moves a threshold.", "threshold_shift_of_all_cells_V": {"mean": -0.011, "standard_error": 0.064, "cells": 127, "mean_from_the_stack_with_no_layer": 0.257}, "r2SCAN": {"vacuum_step_hafnia_less_silica_eV": -1.448, "slab_gap_eV": 3.243, "highest_filled_state_shares": {"O": 0.94, "Si": 0.0, "Hf": 0.05, "Ti": 0.0, "Dy": 0.0}, "lowest_empty_state_shares": {"O": 0.23, "Si": 0.0, "Hf": 0.05, "Ti": 0.73, "Dy": 0.0}, "threshold_shift_V": -0.212, "largest_force_left_eV_per_angstrom": 0.371, "dopants": {"Dy": {"effective_coordination_number": 5.42, "oxygen_bond_angstrom": 2.248, "share_of_its_oxygens_on_Si": 0.0, "share_of_its_oxygens_on_Hf": 0.82}, "Ti": {"effective_coordination_number": 4.38, "oxygen_bond_angstrom": 1.861, "share_of_its_oxygens_on_Si": 0.04, "share_of_its_oxygens_on_Hf": 0.83}}, "Si_O_Si_bridges": 48, "oxygens_on_one_Si": 1, "O_O_bonds": 0}, "structure_from_the_learned_potentials": {"cell_angstrom": [10.5, 10.5, 29.0], "elements": "O O O O O O Si O O O O Si O Si O O O O O O Si Si O O O Si O O Si Si O O Si O O O Si Si O O O Si O Si O Si O O O O O Si Si Si O O Si Si O Si O Si O Si O O O Si O O O Si O Hf Hf O O Hf O Hf Hf O O Hf O O Hf O O O O O Hf Hf Hf O O O O O O Hf O Hf O O O Hf O Hf O Hf Hf Hf O O Hf O O O O O O Hf O O O O O O O O Hf O O O Hf Hf O O Hf Hf O O O Ti Dy O O Ti Ti O O Ti O Dy Ti O O O O O O O O Ti O", "tags": "01110010100100101010101110010100001011001011010001100111001001001101110112221122112222222111111122212222122211122111112121111222112112212122211111111111111111111111111", "positions_angstrom": [[5.513, 0.102, 5.534], [9.76, 0.665, 9.892], [0.05, 6.391, 12.16], [6.273, 7.059, 10.25], [1.048, 9.253, 6.297], [4.401, 6.578, 8.422], [4.318, 3.556, 9.636], [0.268, 1.223, 5.493], [5.748, 1.008, 12.511], [9.171, 1.807, 7.479], [7.974, 6.078, 5.364], [4.519, 2.029, 12.211], [6.774, 4.021, 6.343], [9.333, 6.546, 8.106], [8.207, 0.242, 12.0], [2.059, 8.61, 8.611], [9.748, 8.804, 11.192], [5.366, 3.629, 8.424], [9.379, 6.652, 9.734], [2.837, 3.448, 8.984], [5.13, 7.685, 9.322], [8.251, 4.642, 6.143], [4.389, 4.844, 10.627], [8.047, 6.935, 12.091], [4.594, 3.56, 12.878], [6.03, 10.327, 8.548], [4.247, 4.987, 6.38], [6.406, 0.083, 10.096], [10.263, 1.562, 8.631], [2.534, 8.786, 10.127], [8.074, 7.434, 7.552], [4.642, 2.486, 6.125], [9.298, 1.867, 5.859], [9.106, 3.44, 5.421], [0.396, 0.502, 12.275], [2.879, 0.58, 6.033], [6.638, 10.402, 11.706], [1.542, 6.137, 11.537], [4.71, 0.629, 8.007], [7.489, 8.835, 5.438], [3.138, 1.239, 12.656], [4.408, 0.924, 6.417], [1.87, 7.615, 10.997], [1.853, 0.976, 11.678], [7.22, 0.104, 7.494], [4.283, 5.085, 12.239], [5.75, 8.758, 8.311], [9.016, 5.047, 7.532], [2.831, 7.26, 6.477], [1.331, 5.036, 10.378], [2.23, 10.282, 10.644], [1.318, 0.357, 6.413], [1.547, 7.996, 7.204], [1.484, 3.52, 9.87], [2.752, 5.62, 12.499], [0.177, 3.065, 9.072], [7.268, 7.373, 6.118], [4.265, 6.544, 6.8], [6.278, 8.87, 12.18], [5.257, 3.793, 6.812], [1.049, 0.831, 7.95], [6.485, 7.276, 11.84], [5.643, 7.14, 6.158], [7.098, 10.354, 5.882], [4.552, 2.272, 10.603], [4.118, 8.515, 10.272], [0.276, 7.023, 7.486], [9.656, 10.42, 11.345], [4.283, 5.356, 14.746], [1.629, 2.455, 11.073], [8.124, 0.929, 5.221], [9.424, 7.206, 11.271], [2.058, 1.945, 19.747], [0.461, 1.869, 23.349], [0.462, 7.124, 23.347], [5.714, 3.022, 23.77], [1.207, 7.399, 18.027], [5.766, 3.484, 18.32], [9.215, 8.274, 23.772], [9.212, 9.709, 22.243], [0.389, 0.658, 19.5], [0.977, 9.888, 17.922], [2.206, 8.272, 23.773], [7.461, 7.126, 23.352], [7.461, 0.62, 21.762], [3.96, 0.62, 21.76], [2.211, 4.458, 22.25], [5.712, 8.274, 23.779], [9.212, 5.832, 23.72], [5.791, 1.99, 19.808], [3.986, 10.185, 18.22], [9.262, 7.202, 19.552], [0.95, 8.434, 16.199], [7.856, 7.496, 16.186], [7.57, 6.217, 19.678], [7.27, 3.763, 13.74], [7.465, 3.346, 21.955], [3.961, 5.871, 21.765], [0.464, 5.863, 21.767], [6.984, 10.019, 18.079], [0.463, 3.337, 21.958], [3.961, 7.122, 23.351], [5.708, 0.582, 23.717], [2.21, 9.707, 22.242], [5.773, 7.321, 20.093], [0.461, 8.587, 21.949], [2.214, 5.83, 23.721], [5.713, 4.463, 22.246], [2.53, 1.354, 15.897], [3.952, 1.048, 19.709], [7.447, 2.078, 17.875], [5.711, 9.71, 22.248], [9.215, 4.46, 22.249], [7.099, 0.474, 16.296], [2.284, 7.336, 20.134], [9.226, 1.988, 19.72], [2.111, 3.434, 18.321], [5.531, 4.713, 20.043], [2.209, 3.019, 23.778], [0.368, 2.2, 17.778], [3.962, 3.345, 21.961], [9.264, 4.707, 20.12], [4.059, 7.749, 18.328], [3.99, 6.143, 19.697], [2.261, 4.722, 19.959], [9.21, 0.579, 23.716], [3.962, 8.594, 21.962], [0.461, 0.613, 21.764], [5.285, 0.574, 15.684], [0.342, 4.797, 18.082], [7.46, 5.872, 21.768], [5.681, 9.95, 20.167], [0.468, 6.222, 19.62], [9.212, 3.022, 23.775], [5.71, 5.832, 23.72], [1.886, 6.617, 15.527], [7.462, 1.876, 23.345], [9.146, 3.514, 18.386], [7.46, 8.594, 21.961], [2.21, 0.577, 23.714], [3.96, 1.872, 23.346], [7.526, 0.774, 19.64], [8.895, 4.041, 16.307], [0.156, 9.816, 15.152], [6.932, 6.162, 15.168], [3.652, 0.124, 16.361], [0.449, 1.321, 15.603], [10.387, 3.292, 14.342], [5.468, 6.196, 12.57], [6.024, 4.647, 14.804], [3.242, 5.558, 16.15], [7.456, 4.725, 18.343], [6.959, 7.437, 17.971], [2.394, 8.676, 18.775], [9.21, 10.044, 20.088], [0.264, 5.102, 15.736], [8.632, 3.143, 14.747], [3.937, 2.493, 18.177], [2.889, 9.028, 16.036], [2.167, 4.099, 16.283], [5.889, 3.672, 16.258], [3.965, 5.11, 17.89], [9.778, 7.109, 16.021], [8.581, 1.422, 15.3], [2.21, 9.968, 20.142], [5.67, 8.654, 18.789], [7.51, 9.235, 15.479]]}, "structure_after_r2SCAN": {"cell_angstrom": [10.5, 10.5, 29.0], "elements": "O O O O O O Si O O O O Si O Si O O O O O O Si Si O O O Si O O Si Si O O Si O O O Si Si O O O Si O Si O Si O O O O O Si Si Si O O Si Si O Si O Si O Si O O O Si O O O Si O Hf Hf O O Hf O Hf Hf O O Hf O O Hf O O O O O Hf Hf Hf O O O O O O Hf O Hf O O O Hf O Hf O Hf Hf Hf O O Hf O O O O O O Hf O O O O O O O O Hf O O O Hf Hf O O Hf Hf O O O Ti Dy O O Ti Ti O O Ti O Dy Ti O O O O O O O O Ti O", "tags": "01110010100100101010101110010100001011001011010001100111001001001101110112221122112222222111111122212222122211122111112121111222112112212122211111111111111111111111111", "positions_angstrom": [[5.513, 0.102, 5.534], [9.746, 0.657, 9.875], [0.076, 6.385, 12.143], [6.317, 7.044, 10.191], [1.048, 9.253, 6.297], [4.401, 6.578, 8.422], [4.32, 3.56, 9.666], [0.268, 1.223, 5.493], [5.773, 0.916, 12.477], [9.171, 1.807, 7.479], [7.974, 6.078, 5.364], [4.56, 1.941, 12.144], [6.774, 4.021, 6.343], [9.333, 6.546, 8.106], [8.237, 0.188, 12.005], [2.059, 8.61, 8.611], [9.789, 8.792, 11.142], [5.366, 3.629, 8.424], [9.394, 6.632, 9.724], [2.837, 3.448, 8.984], [5.142, 7.68, 9.315], [8.251, 4.642, 6.143], [4.338, 4.775, 10.742], [8.099, 6.911, 12.063], [4.709, 3.417, 12.853], [6.03, 10.327, 8.548], [4.247, 4.987, 6.38], [6.454, 0.053, 10.081], [10.263, 1.562, 8.631], [2.554, 8.782, 10.118], [8.074, 7.434, 7.552], [4.642, 2.486, 6.125], [9.298, 1.867, 5.859], [9.106, 3.44, 5.421], [0.411, 0.495, 12.236], [2.879, 0.58, 6.033], [6.678, 10.335, 11.68], [1.55, 6.122, 11.477], [4.71, 0.629, 8.007], [7.489, 8.835, 5.438], [3.171, 1.173, 12.598], [4.408, 0.924, 6.417], [1.895, 7.609, 10.985], [1.866, 0.972, 11.643], [7.22, 0.104, 7.494], [4.262, 5.03, 12.425], [5.75, 8.758, 8.311], [9.016, 5.047, 7.532], [2.831, 7.26, 6.477], [1.297, 5.05, 10.307], [2.228, 10.282, 10.599], [1.318, 0.357, 6.413], [1.547, 7.996, 7.204], [1.488, 3.521, 9.86], [2.68, 5.561, 12.474], [0.177, 3.057, 9.074], [7.268, 7.373, 6.118], [4.265, 6.544, 6.8], [6.311, 8.807, 12.149], [5.257, 3.793, 6.812], [1.049, 0.831, 7.95], [6.54, 7.222, 11.779], [5.643, 7.14, 6.158], [7.098, 10.354, 5.882], [4.568, 2.204, 10.543], [4.138, 8.508, 10.276], [0.276, 7.023, 7.486], [9.68, 10.401, 11.321], [4.323, 5.29, 14.218], [1.642, 2.468, 11.079], [8.124, 0.929, 5.221], [9.464, 7.201, 11.247], [2.186, 2.154, 19.657], [0.572, 2.044, 23.18], [0.573, 7.299, 23.178], [5.825, 3.197, 23.601], [1.107, 7.772, 17.871], [5.934, 3.608, 18.189], [9.327, 8.449, 23.602], [9.324, 9.884, 22.074], [0.507, 0.883, 19.358], [1.091, 10.288, 17.688], [2.318, 8.447, 23.604], [7.572, 7.3, 23.183], [7.572, 0.795, 21.593], [4.072, 0.795, 21.591], [2.323, 4.633, 22.081], [5.823, 8.448, 23.61], [9.323, 6.006, 23.551], [5.928, 2.15, 19.688], [4.028, 10.475, 18.009], [9.347, 7.364, 19.44], [1.123, 8.256, 15.917], [8.034, 7.386, 16.028], [7.694, 6.322, 19.512], [7.414, 3.633, 13.736], [7.576, 3.521, 21.786], [4.073, 6.046, 21.596], [0.576, 6.038, 21.598], [7.176, 10.108, 17.978], [0.574, 3.512, 21.789], [4.072, 7.297, 23.182], [5.82, 0.757, 23.548], [2.322, 9.882, 22.073], [5.936, 7.466, 19.984], [0.573, 8.762, 21.78], [2.326, 6.005, 23.552], [5.824, 4.638, 22.077], [2.789, 1.343, 15.592], [4.067, 1.245, 19.555], [7.502, 2.225, 17.667], [5.822, 9.885, 22.078], [9.327, 4.635, 22.08], [7.308, 0.408, 16.16], [2.376, 7.531, 19.844], [9.296, 2.178, 19.542], [2.243, 3.651, 18.264], [5.666, 4.895, 19.826], [2.321, 3.194, 23.609], [0.516, 2.416, 17.693], [4.073, 3.52, 21.792], [9.376, 4.872, 19.926], [4.235, 8.015, 18.248], [4.071, 6.375, 19.544], [2.346, 4.925, 19.883], [9.322, 0.754, 23.546], [4.074, 8.768, 21.793], [0.572, 0.788, 21.594], [5.521, 0.571, 15.511], [0.504, 5.007, 17.882], [7.572, 6.047, 21.598], [5.765, 10.12, 19.989], [0.579, 6.44, 19.448], [9.323, 3.196, 23.606], [5.821, 6.006, 23.551], [2.182, 6.477, 15.45], [7.573, 2.051, 23.176], [9.294, 3.681, 18.206], [7.572, 8.769, 21.792], [2.322, 0.752, 23.545], [4.072, 2.047, 23.177], [7.644, 0.938, 19.486], [9.054, 4.061, 16.109], [0.364, 9.708, 14.963], [6.961, 6.206, 14.956], [3.854, 0.127, 16.137], [0.672, 1.147, 15.7], [10.61, 3.178, 14.24], [5.602, 6.093, 12.481], [6.135, 4.668, 14.548], [3.506, 5.299, 15.898], [7.601, 4.876, 18.101], [7.112, 7.515, 17.8], [2.492, 8.975, 18.468], [9.344, 10.238, 19.922], [0.49, 4.993, 15.52], [8.878, 3.019, 14.635], [4.063, 2.743, 18.109], [3.002, 8.988, 16.152], [2.357, 3.958, 16.105], [5.591, 4.09, 16.153], [3.812, 5.356, 17.776], [9.95, 6.966, 15.721], [8.866, 1.344, 15.32], [2.323, 10.14, 19.935], [5.868, 8.753, 18.689], [7.726, 9.153, 15.404]]}, "notes_on_the_results": {"known_limit": "Where our DFT code holds a lanthanide's 4f shell in the core, it uses pslibrary's PAW files with an added f projector. That projector was set by agreement with VASP, so a repeat in VASP isn't wholly independent. "}, "run_times": ["melt and quench of 2 cells with the learned potential PET-MAD, 64 runs (167 atoms): 2,048 to 5,146 s each on 4 vCPUs (AMD EPYC, Intel Xeon).", "r²SCAN relaxation in our DFT code, 127 runs (167 atoms): 100 to 1,174 s each on 16 vCPUs (AMD EPYC, Intel Xeon).", "HSE06 single point in our DFT code, 4 runs (167 atoms): 507 to 1,115 s each on 16 vCPUs (AMD EPYC, Intel Xeon)."]}